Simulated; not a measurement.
{"material": "amorphous SiO₂/largely crystalline HfO₂ with an oxide layer of 75% Lu and 25% Ba", "family": "dipole layers between amorphous silica and largely crystalline hafnia", "design": {"dopant": "Lu", "codopant": "Ba", "share": 25}, "added_cations_1e14_per_cm2": {"Ba": 1.81, "Lu": 5.44}, "method": "Learned potentials made this structure. NEP89 quenched the two films, and PET-MAD relaxed them, and then, with every mass set to 25 u, melted the middle of the stack at 5000 K, held it at 3200 K for 4.5 ps, cooled it to 1400 K in 9 ps and then to 100 K, and relaxed it. r²SCAN at 500 eV (PAW, Γ point, dipole correction) then relaxed it for up to 12 steps, towards 0.12 eV/Å. Atoms tagged 0 stayed where the potentials put them, and those tagged 2 moved as one body. The undoped stacks' and crystalline oxides' values were calculated beforehand in the DFT code, with the same PAW files. A threshold shift is the vacuum step of a blank, which is the same stack with a layer of HfO₂, less this stack's.", "check_against_measurements": "This method missed its check: for six elements, differences between mean shifts were 0.32 V off, where 0.25 was allowed and predicting no change gives 0.44. That supports a large change's direction, and not its size. The other quantities are unchecked. No measured shift was compared for Ba. No measured shift was compared for Lu.", "limits": "There is no silicon channel, gate metal or fixed charge, and the layer was put at the interface by hand. The potentials have no explicit long-range electrostatics. PET-MAD's energies favour large dipoles more than r²SCAN's do, so it probably exaggerates differences between layers. The slab's free faces can set its gap. The melt's height is fixed by an assumed volume for each oxide, which the added thickness mostly repeats.", "note": "This is one small glass. Its step scatters from glass to glass by 0.6 to 1.2 V, depending on the layer, so only the mean of many is a prediction. A state's shares are as the DFT code divides it among the atoms, and another division would give other shares.", "zero_of_the_shifts": "The blank only adds HfO₂ to HfO₂, which should shift nothing, yet its vacuum step lies 0.26 ± 0.05 V from that of the stack with no layer, for an unknown cause. So the zero of these shifts is unsure by about that much, and those from the blank were mostly more negative than the measured ones.", "threshold_shift_of_all_cells_V": {"mean": -0.548, "standard_error": 0.073, "cells": 128, "mean_from_the_stack_with_no_layer": -0.284}, "r2SCAN": {"vacuum_step_hafnia_less_silica_eV": -0.767, "slab_gap_eV": 3.866, "highest_filled_state_shares": {"O": 0.87, "Si": 0.01, "Hf": 0.01, "Lu": 0.12, "Ba": 0.0}, "lowest_empty_state_shares": {"O": 0.4, "Si": 0.0, "Hf": 0.6, "Lu": 0.0, "Ba": 0.01}, "threshold_shift_V": -0.529, "largest_force_left_eV_per_angstrom": 0.159, "dopants": {"Ba": {"effective_coordination_number": 6.09, "oxygen_bond_angstrom": 2.798, "share_of_its_oxygens_on_Si": 0.08, "share_of_its_oxygens_on_Hf": 0.92}, "Lu": {"effective_coordination_number": 5.02, "oxygen_bond_angstrom": 2.201, "share_of_its_oxygens_on_Si": 0.46, "share_of_its_oxygens_on_Hf": 0.67}}, "Si_O_Si_bridges": 43, "oxygens_on_one_Si": 10, "O_O_bonds": 0}, "structure_from_the_learned_potentials": {"cell_angstrom": [10.5, 10.5, 29.0], "elements": "O O Si O O O O Si O O O Si O O O Si O Si Si O O O O O O O Si O Si Si O O O Si O O Si O Si O Si O O O O Si O O Si O Si O O O O Si O O Si O O Si Si O O Si Si O Si Si O O O O Hf O O O O O O O O O Hf Hf O Hf Hf O O Hf O Hf O O O Hf O Hf Hf O O O O O O Hf Hf O O O Hf Hf O O Hf O Hf O O Hf O O O Hf O O O O Hf Hf O Hf O O O Hf O O O O Hf Hf O Lu Ba O O O Lu Lu O O Lu O O O Lu O Lu Ba O", "tags": "1000100110000110010010110010011010101111100110011111001110000100111100112212111222122212111221121121212122212211121212112222122111122211211121211111111111111111111", "positions_angstrom": [[6.454, 9.04, 9.849], [10.329, 9.98, 5.383], [3.38, 1.358, 6.086], [6.757, 5.049, 8.28], [0.52, 9.531, 10.05], [6.169, 8.656, 5.583], [4.841, 9.188, 7.765], [3.673, 8.298, 11.726], [5.748, 6.393, 13.359], [3.032, 5.545, 5.158], [8.821, 7.913, 5.459], [7.364, 7.682, 6.126], [7.902, 3.769, 6.311], [8.518, 7.458, 10.225], [3.011, 2.218, 10.153], [0.332, 0.782, 6.202], [10.494, 8.426, 7.491], [4.161, 2.084, 9.075], [10.331, 9.633, 8.581], [9.469, 2.91, 8.307], [9.15, 4.241, 10.63], [4.723, 3.605, 8.907], [5.836, 5.615, 10.59], [5.126, 0.808, 9.468], [10.488, 4.592, 6.603], [1.016, 7.548, 5.192], [10.2, 3.542, 9.618], [3.54, 8.05, 5.82], [9.413, 3.357, 6.747], [5.073, 5.688, 12.053], [10.008, 4.096, 13.193], [0.295, 0.471, 7.805], [0.454, 2.441, 10.518], [10.304, 8.426, 5.861], [4.698, 4.188, 12.382], [1.853, 0.997, 5.766], [0.153, 8.149, 13.658], [7.798, 8.278, 12.709], [1.868, 2.148, 11.249], [7.64, 3.195, 12.724], [1.074, 9.723, 11.566], [9.912, 2.078, 5.879], [6.963, 6.157, 5.823], [6.678, 3.122, 10.359], [0.796, 4.637, 9.076], [3.625, 4.202, 5.924], [1.872, 6.428, 7.324], [2.078, 8.504, 11.827], [7.795, 8.477, 9.163], [4.003, 9.042, 10.312], [6.01, 4.367, 9.564], [8.076, 5.216, 15.776], [3.558, 1.579, 7.693], [3.666, 2.724, 5.235], [7.477, 0.823, 11.476], [5.073, 9.686, 9.293], [4.506, 8.845, 13.005], [4.324, 0.111, 5.619], [2.386, 6.914, 5.84], [5.187, 4.408, 6.292], [7.48, 7.823, 7.726], [8.657, 7.247, 11.817], [4.714, 9.126, 6.164], [2.556, 3.998, 7.148], [10.212, 7.175, 12.392], [8.793, 4.271, 12.217], [6.713, 2.194, 11.695], [1.802, 0.628, 11.78], [6.7, 4.818, 6.669], [1.29, 4.928, 7.559], [8.135, 5.779, 12.393], [8.754, 9.739, 8.899], [6.378, 5.71, 23.778], [1.128, 8.464, 22.017], [4.061, 2.892, 13.787], [1.119, 5.736, 21.826], [0.664, 5.424, 15.715], [9.922, 3.708, 20.195], [8.565, 1.351, 19.133], [4.631, 8.466, 22.005], [4.63, 0.491, 21.82], [6.378, 0.46, 23.773], [3.799, 1.065, 14.89], [2.875, 5.712, 23.772], [9.88, 9.584, 22.315], [8.126, 1.747, 23.41], [2.866, 4.404, 20.099], [8.126, 6.996, 23.407], [1.046, 9.937, 19.325], [3.188, 1.933, 19.961], [1.05, 3.951, 17.899], [4.628, 1.749, 23.404], [4.626, 3.215, 22.015], [4.472, 0.391, 19.739], [6.327, 4.245, 20.213], [9.877, 8.149, 23.842], [9.916, 9.084, 20.095], [8.78, 7.805, 18.92], [6.375, 8.151, 23.829], [4.572, 3.475, 19.428], [4.627, 7.001, 23.399], [3.417, 5.247, 14.574], [6.375, 2.901, 23.839], [2.241, 3.158, 15.103], [1.123, 3.212, 22.014], [9.874, 5.707, 23.778], [8.133, 8.461, 22.017], [0.888, 7.395, 16.393], [9.873, 4.331, 22.307], [9.874, 2.899, 23.835], [8.1, 4.209, 18.106], [1.039, 9.124, 17.54], [8.025, 3.091, 19.773], [2.874, 4.332, 22.307], [9.668, 7.905, 14.938], [2.881, 8.151, 23.828], [9.773, 4.416, 16.838], [9.881, 0.459, 23.786], [4.908, 1.503, 16.433], [4.84, 5.016, 17.979], [2.875, 2.9, 23.834], [2.88, 9.584, 22.303], [8.133, 0.485, 21.829], [4.628, 5.736, 21.822], [9.927, 6.687, 17.762], [1.126, 1.748, 23.406], [2.882, 0.46, 23.771], [2.239, 3.076, 12.501], [7.199, 0.461, 14.46], [7.038, 6.84, 18.755], [7.156, 0.241, 18.397], [6.377, 4.332, 22.309], [8.124, 3.208, 22.015], [1.124, 6.998, 23.406], [6.189, 9.7, 20.059], [0.91, 1.264, 18.738], [8.125, 5.735, 21.825], [1.305, 3.024, 19.644], [4.926, 10.444, 17.802], [2.914, 9.521, 20.06], [1.123, 0.489, 21.825], [0.111, 9.619, 12.916], [6.384, 9.584, 22.304], [6.651, 5.566, 17.313], [3.854, 2.74, 17.565], [1.419, 4.63, 13.806], [1.095, 1.035, 15.805], [8.239, 9.206, 17.764], [1.586, 7.823, 14.419], [5.367, 1.737, 12.534], [7.554, 6.845, 14.481], [6.457, 10.082, 12.821], [6.898, 1.529, 16.88], [3.783, 6.668, 11.74], [4.118, 7.174, 14.758], [5.525, 3.118, 15.196], [9.589, 2.727, 15.914], [5.928, 1.864, 19.479], [2.851, 4.59, 16.639], [2.78, 6.866, 16.752], [7.638, 2.362, 14.989], [4.427, 7.196, 19.567], [5.97, 6.951, 15.961]]}, "structure_after_r2SCAN": {"cell_angstrom": [10.5, 10.5, 29.0], "elements": "O O Si O O O O Si O O O Si O O O Si O Si Si O O O O O O O Si O Si Si O O O Si O O Si O Si O Si O O O O Si O O Si O Si O O O O Si O O Si O O Si Si O O Si Si O Si Si O O O O Hf O O O O O O O O O Hf Hf O Hf Hf O O Hf O Hf O O O Hf O Hf Hf O O O O O O Hf Hf O O O Hf Hf O O Hf O Hf O O Hf O O O Hf O O O O Hf Hf O Hf O O O Hf O O O O Hf Hf O Lu Ba O O O Lu Lu O O Lu O O O Lu O Lu Ba O", "tags": "1000100110000110010010110010011010101111100110011111001110000100111100112212111222122212111221121121212122212211121212112222122111122211211121211111111111111111111", "positions_angstrom": [[6.48, 8.986, 9.872], [10.329, 9.98, 5.383], [3.38, 1.358, 6.086], [6.757, 5.049, 8.28], [0.564, 9.6, 10.032], [6.169, 8.656, 5.583], [4.841, 9.188, 7.765], [3.67, 8.35, 11.69], [5.738, 6.499, 13.259], [3.032, 5.545, 5.158], [8.821, 7.913, 5.459], [7.364, 7.682, 6.126], [7.902, 3.769, 6.311], [8.537, 7.3, 10.107], [3.159, 1.9, 10.208], [0.332, 0.782, 6.202], [10.494, 8.426, 7.491], [4.238, 2.046, 9.053], [10.331, 9.633, 8.581], [9.469, 2.91, 8.307], [9.19, 4.19, 10.611], [4.723, 3.605, 8.907], [5.767, 5.731, 10.495], [5.296, 0.814, 9.343], [10.488, 4.592, 6.603], [1.016, 7.548, 5.192], [10.233, 3.54, 9.584], [3.54, 8.05, 5.82], [9.413, 3.357, 6.747], [5.07, 5.756, 11.988], [10.127, 4.012, 13.077], [0.295, 0.471, 7.805], [0.575, 2.407, 10.332], [10.304, 8.426, 5.861], [4.824, 4.226, 12.292], [1.853, 0.997, 5.766], [0.146, 8.01, 13.48], [7.84, 8.18, 12.508], [1.922, 2.165, 11.178], [7.75, 3.091, 12.683], [1.047, 9.808, 11.564], [9.912, 2.078, 5.879], [6.963, 6.157, 5.823], [6.694, 3.22, 10.36], [0.797, 4.677, 9.073], [3.625, 4.202, 5.924], [1.872, 6.428, 7.324], [2.099, 8.627, 11.794], [7.82, 8.417, 9.165], [4.044, 9.119, 10.299], [5.985, 4.42, 9.558], [7.934, 5.31, 15.503], [3.558, 1.579, 7.693], [3.666, 2.724, 5.235], [7.507, 0.853, 11.242], [5.138, 9.696, 9.266], [4.513, 8.872, 12.956], [4.324, 0.111, 5.619], [2.386, 6.914, 5.84], [5.187, 4.408, 6.292], [7.48, 7.823, 7.726], [8.67, 7.081, 11.702], [4.714, 9.126, 6.164], [2.556, 3.998, 7.148], [10.254, 7.048, 12.203], [8.85, 4.204, 12.202], [6.783, 2.208, 11.623], [1.627, 0.758, 11.937], [6.7, 4.818, 6.669], [1.29, 4.928, 7.559], [8.134, 5.678, 12.357], [8.767, 9.694, 8.948], [5.98, 5.336, 23.327], [0.73, 8.089, 21.566], [4.027, 3.031, 13.712], [0.722, 5.362, 21.375], [0.526, 5.278, 15.445], [9.514, 3.357, 19.751], [8.135, 0.901, 18.737], [4.234, 8.091, 21.555], [4.233, 0.116, 21.37], [5.98, 0.085, 23.322], [3.689, 1.082, 14.575], [2.478, 5.337, 23.321], [9.483, 9.209, 21.864], [7.728, 1.372, 22.959], [2.463, 4.088, 19.682], [7.729, 6.621, 22.957], [0.641, 9.756, 18.974], [2.762, 1.585, 19.603], [0.678, 3.708, 17.508], [4.23, 1.374, 22.953], [4.229, 2.84, 21.564], [4.034, 0.066, 19.301], [6.001, 3.82, 19.785], [9.48, 7.774, 23.391], [9.521, 8.812, 19.677], [8.457, 7.391, 18.62], [5.978, 7.777, 23.378], [4.18, 3.169, 19.089], [4.23, 6.626, 22.948], [3.482, 5.127, 14.436], [5.978, 2.526, 23.388], [2.116, 3.163, 14.752], [0.726, 2.837, 21.564], [9.477, 5.332, 23.327], [7.736, 8.086, 21.566], [0.687, 7.216, 16.216], [9.475, 3.956, 21.857], [9.477, 2.524, 23.384], [7.77, 3.759, 17.576], [0.745, 8.984, 17.189], [7.664, 2.702, 19.285], [2.476, 3.958, 21.857], [9.646, 7.799, 14.747], [2.483, 7.776, 23.378], [9.497, 4.239, 16.388], [9.483, 0.084, 23.336], [4.577, 1.326, 16.252], [4.502, 4.706, 17.667], [2.477, 2.526, 23.384], [2.483, 9.209, 21.853], [7.736, 0.11, 21.379], [4.231, 5.361, 21.371], [9.772, 6.418, 17.539], [0.728, 1.373, 22.956], [2.484, 0.085, 23.32], [2.342, 3.3, 12.213], [7.449, -0.041, 14.126], [6.813, 6.297, 18.42], [6.775, -0.248, 17.998], [5.98, 3.958, 21.858], [7.726, 2.833, 21.564], [0.727, 6.623, 22.955], [5.757, 9.316, 19.61], [0.471, 1.042, 18.29], [7.727, 5.361, 21.375], [0.915, 2.742, 19.218], [4.418, 10.084, 17.366], [2.496, 9.2, 19.643], [0.725, 0.114, 21.375], [0.066, 9.529, 12.865], [5.986, 9.209, 21.853], [6.328, 5.161, 16.89], [3.343, 2.503, 17.274], [1.446, 4.848, 13.498], [0.877, 1.011, 15.305], [7.826, 8.684, 17.362], [1.554, 7.521, 14.186], [5.537, 1.77, 12.606], [7.431, 7.101, 14.488], [6.512, 9.948, 12.453], [6.558, 0.937, 16.426], [3.716, 6.702, 11.733], [3.994, 7.12, 14.645], [5.426, 3.076, 15.257], [9.285, 2.548, 15.477], [5.47, 1.514, 18.874], [2.542, 4.429, 16.44], [2.583, 6.718, 16.618], [7.39, 1.914, 14.711], [4.15, 6.968, 19.016], [5.722, 6.847, 15.879]]}, "run_times": ["melt and quench of 2 cells with the learned potential PET-MAD, 64 runs (163 atoms): 1,997 to 6,034 s each on 4 vCPUs (AMD EPYC, Intel Xeon).", "r²SCAN relaxation, 128 runs (163 atoms): 150 to 2,032 s each on 16 vCPUs (AMD EPYC, Intel Xeon).", "HSE06 single point, 4 runs (163 atoms): 460 to 1,134 s each on 16 vCPUs (AMD EPYC, Intel Xeon)."]}